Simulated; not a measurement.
{"film": "amorphous InGaZnO₄", "defect": "one added H", "method": "Plane-wave PAW DFT in VASP 6.6.1, with the potentials In_d, Ga_d_GW, Zn, O and H, at 450 eV, in a periodic amorphous cell of about 72 metal atoms, made self-consistent at the one k-point (¼, ¼, ¼). Each run begins with a rough one in PBEsol, which in a charged cell gives a BRMIX warning, as it starts from neutral atoms. Every run is a single point at a structure that r²SCAN relaxed in our DFT code, in a cell that a learned potential had quenched. A defect's structure is a minimum from a search about one site. It needn't be the lowest there, nor its charge the stable one. The cell has one defect for about 100 O, and a uniform background cancels any charge. Its O are matched to the perfect film's by the least movement, which also names any vacant site, and a distance from the defect is from the nearest of that site and its H. r²SCAN and LAK are meta-GGAs, and HSE06 is a screened hybrid. A quadrupole coupling, as NMR sees it, is C_Q = eQV_zz/h, where V_zz is the largest principal value in size of the electric field gradient at the nucleus, with the atoms at rest and no spin. η is that tensor's asymmetry, from 0 to 1, and near 1 the sign of C_Q means little. Q is 2.85783 for ²H, −25.58 for ¹⁷O, 772 for ¹¹⁵In, 107 for ⁷¹Ga and 122 for ⁶⁷Zn, in mb (Pyykkö, Mol. Phys. 116, 1328, 2018), the last good to 8%. The cores are frozen, so their polarisation is left out. The atoms described are any H, any hydroxyl's O, the nearest metal to any H on metal and, where electrons are trapped, the nearby metal or pair of metals whose spheres gain most s electrons in r²SCAN. Beside an H, those must also match the metals that hold the electrons in our DFT code. If that leaves no O or no metal, the most changed one is added, which is that within 4 Å whose 1s level the defect moves most, up or down. In, Ga and Zn count as bonded to O within 2.65, 2.35 and 2.5 Å, and to H within 2.45, 2.2 and 2.25, and H to O within 1.3.", "film's_making": "The film is modelled by 8 cubic, periodic and stoichiometric cells of 168 atoms, with no surface and no hydrogen of their own. A learned potential cooled each from a melt, at 10 K/ps from 1,900 to 700 K, at no pressure. r²SCAN relaxed the cells to zero pressure, though a cube keeps a shear stress of about 1 GPa, and aged them: it put a vacancy (neutral, and +2) or a proton at each O, or a hydride beside each metal atom, relaxed, undid that and relaxed again, and kept any form that was over 0.04 eV lower with no O–O or metal–metal bond. A wider search can still find lower ones. A sputtered or ALD film isn't made so, and its structure may differ.", "known_errors": "Against PySCF's r²SCAN with all electrons in 11 small molecules, the gradients at In, Ga and Zn were on average 10 to 12% too small with the usual potentials, and 2 to 4% with semicore ones, which free the next s and p shells. With either they were about 4% too small at O, and 3% too large at H. In four cells of amorphous InGaZnO₄, semicore potentials raised In's by 10%, Ga's by 9% and Zn's by 4%. No value here is corrected for that. In five defects' cells with the usual potentials, a cutoff of 600 eV or four k-points moved an element's in r²SCAN by under 1% on average. No larger cell was tried, and no second code has repeated a film.", "lab_check": "Against seven measured couplings of Zn, Ga and O in crystalline oxides and hydroxides, r²SCAN's median miss was 20%, which misses our bar of 15%, LAK's 20% and HSE06's 18%. r²SCAN's were 20 to 26% too small at three Ga, 43% at the one Zn, and up to 17% too large at three O. With semicore potentials, which we tried afterwards, its median miss was 18%. We found none at In or H, or in a film.", "series": "Quadrupole couplings: added H atoms in amorphous InGaZnO₄", "cell": {"name": "cell 8, site 111", "atoms_with_no_defect": "In24 Ga24 Zn24 O96", "side_Å": 12.92, "film's_density_g/cm³": 5.84}, "charge": "−1", "hydrogen_is": "H on metal", "atoms_within_4_Å_of_the_defect_or_described_below,_by_their_numbers_in_this_cell,_xyz_in_Å": "H 168: 0.00 0.00 0.00; Zn 62: 1.38 -0.87 -0.32; Zn 57: -0.81 1.04 -1.12; Ga 42: -1.37 -1.73 -0.29; O 82: -1.29 -1.45 1.57; O 110: 1.12 2.24 0.18; O 165: -2.14 -0.39 -1.31; O 133: 0.30 -2.55 -0.58; O 111: 2.38 -0.35 1.30; In 19: 0.46 -0.89 2.59; In 17: -0.48 2.46 1.57; O 116: 2.37 -0.21 -1.84; O 85: 0.27 1.36 -2.69; O 149: -1.79 2.47 -0.13; O 79: 0.59 1.21 2.85; In 12: 2.59 1.90 -1.28; Zn 59: 1.01 -0.43 -3.32; In 5: 2.46 1.75 1.82; O 105: -2.28 1.81 2.71; O 158: 1.42 -2.79 2.45", "about_this_form": ["This form came from a search for H on metal, which usually isn't the lowest at this charge: in r²SCAN a hydroxyl beside a metal–metal bond is often lower."], "nuclei": [{"nucleus": "²H of atom 168", "is": "an H on metal", "neighbours_(and_how_many_O_each_metal_has)": "Zn at 1.66 Å (3 O), Zn at 1.73 Å (3 O); nearest O at 2.49 and 2.51 Å", "C_Q_MHz": {"r²SCAN": 0.054, "LAK": 0.055, "HSE06": 0.056}, "η": {"r²SCAN": 0.25, "LAK": 0.25, "HSE06": 0.26}}, {"nucleus": "¹⁷O of atom 110", "is": "the most changed O within 4 Å", "neighbours_(and_how_many_O_each_metal_has)": "In at 2.10 Å (5 O), In at 2.13 Å (5 O), In at 2.18 Å (6 O)", "from_the_defect_Å": 2.51, "in_the_perfect_film": "Zn at 2.07 Å (4 O), In at 2.17 Å (6 O), In at 2.25 Å (5 O), In at 2.27 Å (6 O)", "moved_from_there_Å": 0.54, "in_the_perfect_film_in_r²SCAN": {"C_Q_MHz": 4.19, "η": 0.54}, "C_Q_MHz": {"r²SCAN": -5.6, "LAK": -5.28, "HSE06": -5.86}, "η": {"r²SCAN": 0.96, "LAK": 0.94, "HSE06": 0.96}}, {"nucleus": "⁶⁷Zn of atom 62", "is": "the nearest metal to an H on metal", "neighbours": "O at 1.93, 1.98 and 2.02 Å; H at 1.66 Å; nearest metal Ga at 2.89 Å", "from_the_defect_Å": 1.66, "in_the_perfect_film": "O at 1.90, 1.90 and 1.92 Å; nearest metal Zn at 3.02 Å", "moved_from_there_Å": 0.37, "in_the_perfect_film_in_r²SCAN": {"C_Q_MHz": 54.5, "η": 0.05}, "C_Q_MHz": {"r²SCAN": 15.9, "LAK": 16.1, "HSE06": 15.9}, "η": {"r²SCAN": 0.53, "LAK": 0.53, "HSE06": 0.55}}], "other_atoms_within_4_Å": {"columns": "the atom (and its neighbours), its distance from the defect in Å, C_Q in MHz in the perfect film in r²SCAN, the same here in r²SCAN, LAK and HSE06, and η here in r²SCAN", "rows": ["Zn 57 (3 O and 1 H, was 4 O) 1.73 32.9 16.9 16.8 16.7 0.78", "Ga 42 (4 O) 2.23 11.9 -13.1 -13.1 -13.6 0.76", "O 82 (In2Ga) 2.49 4.82 4.72 4.33 5.07 0.57", "O 165 (GaZn2) 2.54 5.23 4.23 3.96 4.36 0.88", "O 133 (GaZn3) 2.64 3.43 2.31 2.27 2.37 0.87", "O 111 (In2Zn2) 2.73 3.02 2.64 2.50 2.72 0.95", "In 19 (6 O) 2.78 139 172 171 182 0.71", "In 17 (5 O) 2.96 -215 172 170 180 0.75", "O 116 (InZn3) 3.00 0.58 -1.05 -1.03 -1.12 0.50", "O 85 (GaZn2, was InGaZn2) 3.03 -2.85 3.35 3.04 3.52 0.93", "O 149 (InZn3) 3.05 -2.48 -1.96 -1.92 -2.02 0.38", "O 79 (In3) 3.15 3.07 2.89 2.62 3.05 0.63", "In 12 (5 O, was 6 O) 3.46 -240 255 253 267 0.39", "Zn 59 (4 O) 3.50 24.6 22.4 23.0 22.9 0.34", "In 5 (6 O) 3.52 -187 -107 -107 113 0.99", "O 105 (InGaZn2) 3.98 3.22 3.33 3.15 3.45 0.21", "O 158 (InGaZn) 3.98 4.71 4.74 4.41 4.95 0.46"]}, "run_times": ["r²SCAN ground state, with core levels and field gradients, in VASP, 2 runs (168 to 169 atoms): 492 to 507 s each on 16 vCPUs (AMD EPYC).", "LAK ground state, with core levels and field gradients, in VASP (169 atoms): 760 s on 16 vCPUs (Intel Xeon).", "HSE06 ground state, with core levels and field gradients, in VASP (169 atoms): 3,243 s on 16 vCPUs (Intel Xeon)."]}